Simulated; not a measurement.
{"formula": "CrCoH", "space_group": "Pmma", "property": "orbital make-up of the electronic states", "method": {"name": "r²SCAN, with Löwdin's projections of the states", "program": "our DFT code", "known_error": "In our tests on 61 crystals, our DFT code and VASP agreed within 0.05 eV on a centre and 1 point on a share nine times in ten, but another choice of orbitals often changes a share by 10 to 60% of itself, and typically moves a centre by 0.1 eV, or by 0.3 for an early metal's d and 0.7 for a metal's p."}, "notes": ["Our DFT code projects the states on free atoms' orbitals, made orthogonal by Löwdin's method, and our own script averages over energy, so counts and shares are approximate.", "A shell's centre is the mean energy of the middle 80% of its filled states, over all its element's atoms, and its marks are the means around their 10% and 90% points. Its count includes its share of the bonds, so a formally empty shell has one too.", "Energies are from the Fermi level, and states are counted down to −12 eV, or −17 for Cr 3d. A shell may have gaps between its marks, so its centre is a mean and needn't be a level. Weight in a distant band can pull a mark far out, and the centre too.", "Densities of states are of both spins, and are converged to about 5%, except beside narrow peaks and in dips. Those at the Fermi level are averaged over about 0.1 eV, so beside a steep edge they take in its tail.", "The rest of the states lies in shells that aren't named, such as most elements' outer s, or in no orbital, as between the atoms. Most metals' empty p shells aren't projected on, so their neighbours' counts and shares take in part of that weight.", "The remaining notes are on the crystal's structure and ground state.", "r²SCAN can give a metal moments that are too large, or that the real one lacks, and can choose the wrong order.", "r²SCAN puts the magnetic metals Cr, Fe and Co too low in energy beside many of their compounds, so this crystal's energy above the hull may be too high."], "caution": "The crystal's structure or ground state is in some doubt; see the notes after the results.", "values": {"filled_shells": {"Cr 3d": {"electrons_per_atom": 5.2, "centre_eV": -2.45, "lower_mark_eV": -5.6, "upper_mark_eV": -0.8}, "Co 3d": {"electrons_per_atom": 7.8, "centre_eV": -2.34, "lower_mark_eV": -4.0, "upper_mark_eV": -0.9}, "H 1s": {"electrons_per_atom": 1.2, "centre_eV": -8.06, "lower_mark_eV": -10.3, "upper_mark_eV": -3.5}}, "states_at_the_fermi_level_per_eV_per_atom": 0.3, "mean_states_per_eV_per_atom_in_ranges_from_the_fermi_level": {"−1.5 to 0 eV": 0.89, "−0.3 to 0 eV": 0.31, "0 to 0.3 eV": 0.4, "0 to 1.5 eV": 0.67}, "shares_at_the_fermi_level_percent": {"Co 3d": 58, "Cr 3d": 34, "H 1s": 1, "the rest": 8}, "states_at_the_fermi_level_per_eV_per_atom_of_its_element": {"Cr 3d": 0.31, "Co 3d": 0.53, "H 1s": 0.007}}, "structure": {"cell": {"a": 4.216, "b": 2.653, "c": 4.452}, "sites": [["Cr", "2e", 0.25, 0, 0.196], ["Co", "2f", 0.25, 0.5, 0.6635], ["H", "2b", 0, 0.5, 0]], "relaxed_in": "r²SCAN", "starting_structure": "a calculated one, made by putting other elements into a structure from the Materials Project or the Crystallography Open Database and relaxing it with the learned potential PET-OMat"}, "ground_state": {"method": "r²SCAN", "program": "our DFT code", "energy_above_hull_meV_per_atom": 79, "magnetic_order": "antiferromagnetic", "kind_of_order_is_decided_in_this_method": false}, "notes_on_the_results": {"notes": ["Within 1.5 eV of the Fermi level the density of states, per eV and atom and averaged over about 0.1 eV, is highest (1.58) at −1.30 eV. It stays above half of that from −2.63 to −0.58 eV, which reaches beyond those 1.5 eV. Within 1.5 eV of the Fermi level it is lowest (0.30) at −0.05 eV.", "The remaining notes are on the crystal's structure and ground state.", "The magnetic order is undecided, since the lowest states are too close to rank with confidence.", "In its magnetic order, a distortion strains the crystal by up to 0.8% and shifts atoms by up to 0.03 Å, which is averaged out in the structure that is given."]}, "run_times": {"this_property": ["Our DFT code, r²SCAN single point with density of states (12 atoms, 576 k-points, 3,360-point k-mesh for the density of states, spin-polarised): 82 s on 16 vCPUs (Intel Xeon)."]}}